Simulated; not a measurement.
{"material": "amorphous Al₂O₃", "defect": "Na in place of Al", "method": "These results are calculated by density functional theory, in the hybrid HSE06 unless a key names another functional. The film is modelled by 6 periodic cells, with no surface, which were chosen from 8 for a low energy and a wide gap. First the learned potential PET-MAD-S 1.6 quenched them from the melt at about 60 K/ps, with springs to keep hot anions from pairing. r²SCAN then aged each by keeping whichever of over 100 local disturbances lowered it, and r²SCAN+rVV10 relaxed it to zero stress. Plain r²SCAN then relaxed its atoms once more. Each site is a random Al atom of a cell. The film only relaxes about the defect, and isn't melted or annealed with it, so an impurity that was there during growth may be bonded otherwise. Our plane-wave PAW DFT code relaxed each charge at fixed volume and spin, first in r²SCAN (500 eV) from distorted starts and from the neighbouring charges' structures, and then in HSE06 (450 eV) from the best of those, at the k-point (¼, ¼, ¼), with Γ too for the band edges. Spin–orbit coupling and zero-point motion are left out. Charged cells have Kumagai and Oba's correction, and vertical levels that of Gake et al., both in our own code, with the film's dielectric constants from perturbation theory in r²SCAN, at Γ in one to three of its cells.", "known_error": "In our tests, mostly on vacancies, H and main-group guests in oxides and nitrides, a site's thermodynamic level in HSE06 moved by 0.05 eV in VASP at the same structures (root mean square), by 0.2 in a cell four times as large, and by 0.2 with 60% more starts, which moved a mean of six sites by 0.1. Most hardly moved, and a few by 1 eV or more. Those starts moved HSE06's vertical levels by 0.4 eV, and formation energies in both HSE06 and r²SCAN by 0.2, apart from two sites in Si₃N₄. Where we compared them, HSE06's gaps of such cells lay from about 1.5 eV under measured ones (SiO₂ and AlN) to about 1 over (Nb₂O₅), so whether a level near an edge is in a real film's gap isn't settled.", "check_against_measurements": "In HSE06, eleven vertical levels in amorphous oxides were 0.9 eV from measured absorption, photoemission and detrapping energies (root mean square), which misses our bar of 0.6, though an absorption also has the attraction that these leave out. The error in a change was 1.2 eV, against 2.1 for predicting none. HSE06's thermodynamic levels in two silicate glasses failed against redox potentials in melts: under 80% of pairs were in order, and changes were worse than predicting none. A melt compensates each charge and these cells don't, and the errors follow the defect's charge, by about 1 eV for each unit.", "definitions": "A level is the Fermi level at which two relaxed charges are equal in energy, whatever barrier lies between them. A vertical level keeps the atoms of its first charge, and has no attraction between electron and hole. Each method's edges are its own highest filled and lowest empty levels of the same cell with nothing added. They can be tail states, and they and the film's own traps can lie on the miscoordinated atoms that a fast quench leaves. U is the level at which a charge gains an electron less that at which it loses one. It is given only at sites where every carrier is on or beside the defect, and the spin on the Na changes in both steps with no bond between anions made or broken, so its mean needn't be the difference of the mean levels. A carrier counts as spread if under about half of it lies in a sphere of 15 atoms' volume. So small a cell can't hold a shallow, hydrogen-like state. A state with no unpaired electron is spin-restricted. Each method has its own state of each charge, which is the lowest that it found, except that one with a spread carrier has to be 0.7 eV lower to count, and one with a carrier trapped elsewhere 0.5 eV. Charges that weren't tried can be lower, as the film itself can trap further carriers. A bond is any contact within 0.45 Å of the covalent radii's sum that no third atom bridges at over 80°. Formation energies have the Fermi level at the method's own valence edge, and exchange atoms with bcc Na and fcc Al. They leave out what the glass itself gained, where undoing the defect shows a gain. If the Na held all the change, its formal valence would be the charge plus 3. An atom's spin or share is that in its Voronoi cell.", "charges_tried": ["0", "−1", "−2"], "site": "2 of 6", "place_angstrom": [3.38, 5.25, 9.05], "bonds_of_the_Al_that_was_there_in_r2scan": "O at 1.82, O at 1.83, O at 1.84, O at 1.87, O at 1.92 Å", "the_host_cells_atoms_by_number_of_bonds_in_r2scan": {"Al": {"4": 15, "5": 23, "6": 6}, "O": {"3": 53, "4": 13}}, "structure_before_relaxing_made_from_the_r2scan_host": {"lattice_angstrom": [[10.613, 0.201, -0.081], [0.205, 10.437, 0.081], [-0.082, 0.079, 10.507]], "positions_angstrom": {"Al1": [0.09, 1.56, 0.84], "Al2": [10.36, 4.73, 2.03], "Al3": [6.08, 9.12, 5.41], "Al4": [9.08, 7.19, 0.72], "Al5": [10.92, 10.19, 6.19], "Al6": [1.1, 4.56, 4.69], "Al7": [6.62, 8.23, 0.24], "Al8": [9.06, 8.56, 5.36], "Al9": [1.17, 6.33, 0.69], "Al10": [4.14, 3.89, 6.07], "Al11": [7.08, 5.2, 1.77], "Al12": [8.58, 2.74, 2.85], "Al13": [2.58, 0.48, 10.49], "Al14": [9.51, 4.34, 10.03], "Al15": [2.22, 7.5, 3.26], "Al16": [2.23, 0.08, 2.8], "Al17": [2.49, 2.92, 2.47], "Al18": [5.13, 1.25, 6.06], "Al19": [7.21, 7.86, 8.08], "Al20": [0.53, 5.56, 7.91], "Al21": [8.42, 10.6, 7.16], "Al22": [1.73, 3.21, 9.79], "Al23": [7.7, 0.56, 4.2], "Al24": [4.94, 3.39, 0.65], "Al25": [4.23, 6.46, 1.15], "Al26": [4.42, 6.78, 4.52], "Al27": [8.57, 10.39, 1.24], "Al28": [3.4, 0.84, 7.99], "Al29": [3.11, 9.39, 5.75], "Al30": [7.22, 7.48, 3.51], "Al31": [4.31, 8.61, 8.99], "Al32": [5.32, 0.55, 1.58], "Al33": [9.28, 2.84, 5.79], "Al34": [1.35, 7.0, 5.89], "Al35": [0.6, 8.96, 0.97], "Al36": [8.89, 1.88, 8.99], "Al37": [0.77, 8.59, 8.83], "Al38": [8.07, 4.79, 7.88], "Al39": [5.87, 0.5, 9.29], "Al40": [1.98, 2.05, 5.36], "Al41": [5.67, 2.74, 3.42], "Al42": [5.21, 6.2, 7.2], "Al43": [8.29, 5.3, 4.63], "O44": [8.32, 8.74, 7.01], "O45": [2.55, 9.13, 3.89], "O46": [5.61, 7.96, 4.1], "O47": [4.9, 7.86, 0.37], "O48": [7.68, 9.16, 4.2], "O49": [2.32, 1.61, 3.64], "O50": [1.3, 4.11, 2.92], "O51": [4.42, 4.56, 7.69], "O52": [2.65, 3.84, 5.13], "O53": [8.09, 3.51, 9.12], "O54": [4.93, 5.49, 5.53], "O55": [3.56, 0.18, 1.6], "O56": [6.92, 5.65, 3.52], "O57": [7.93, 7.68, 9.81], "O58": [6.89, 6.04, 7.9], "O59": [4.64, 10.19, 5.4], "O60": [0.76, 0.08, 1.77], "O61": [8.58, 7.0, 4.72], "O62": [9.1, 1.82, 7.19], "O63": [3.36, 1.94, 6.51], "O64": [9.35, 4.43, 3.54], "O65": [6.83, 9.94, 0.89], "O66": [7.57, 0.63, 8.7], "O67": [8.4, 4.39, 6.17], "O68": [5.33, 2.82, 5.15], "O69": [6.1, 9.01, 8.99], "O70": [10.71, 7.76, 10.08], "O71": [4.14, 6.87, 8.51], "O72": [3.13, 7.54, 5.64], "O73": [3.75, 6.57, 2.88], "O74": [10.49, 2.8, 9.6], "O75": [10.85, 8.54, 5.49], "O76": [1.85, 2.16, 0.93], "O77": [9.48, 8.92, 1.32], "O78": [8.15, 2.31, 4.53], "O79": [1.4, 6.33, 4.22], "O80": [1.78, 4.55, 8.55], "O81": [2.77, 6.14, 10.64], "O82": [0.5, 5.4, 6.19], "O83": [0.35, 2.83, 5.37], "O84": [1.73, 7.82, 1.67], "O85": [5.88, 7.9, 6.69], "O86": [1.59, 0.27, 5.76], "O87": [7.36, 7.29, 1.71], "O88": [10.36, 6.49, 1.81], "O89": [0.6, 4.6, 0.35], "O90": [8.48, 0.91, 2.59], "O91": [5.16, 1.19, 7.84], "O92": [9.6, 5.42, 8.55], "O93": [9.32, 0.88, 0.03], "O94": [9.36, 10.47, 5.44], "O95": [4.26, 3.12, 2.33], "O96": [1.21, 7.22, 7.77], "O97": [6.96, 3.41, 2.33], "O98": [9.81, 3.02, 1.61], "O99": [6.74, 0.37, 5.86], "O100": [2.28, 1.61, 9.1], "O101": [5.49, 5.13, 0.93], "O102": [5.94, 1.0, 3.18], "O103": [5.6, 1.76, 0.26], "O104": [8.56, 5.19, 0.74], "O105": [3.3, 9.5, 7.62], "O106": [3.5, 3.78, 10.14], "O107": [4.25, 10.33, 9.73], "O108": [1.6, 9.6, 10.1], "O109": [10.49, 9.99, 7.86], "Na110": [3.38, 5.25, 9.05]}}, "gap_in_hse06_ev": 5.55, "gap_in_r2scan_ev": 4.45, "levels": [{"charges": "0/−1", "above_valence_edge_in_hse06_ev": 1.62, "below_conduction_edge_in_hse06_ev": 3.94, "above_valence_edge_in_r2scan_ev": 0.54, "notes_on_hse06": ["Here the spin changes on the atoms beside the Na, and hardly on the Na itself."]}, {"charges": "−1/−2", "above_valence_edge_in_hse06_ev": 1.91, "below_conduction_edge_in_hse06_ev": 3.64, "above_valence_edge_in_r2scan_ev": 1.21, "notes_on_hse06": ["Here the spin changes on the atoms beside the Na, and hardly on the Na itself."]}], "vertical_levels": [{"from_charge": "−1", "to_charge": "−2", "above_valence_edge_in_hse06_ev": 3.96, "below_conduction_edge_in_hse06_ev": 1.59}, {"from_charge": "−2", "to_charge": "−1", "above_valence_edge_in_hse06_ev": 0.52, "below_conduction_edge_in_hse06_ev": 5.04}], "states_in_hse06": [{"charge": "0", "unpaired_electrons": 0, "carriers": "on or beside the defect", "lowest_of_the_charges_tried_at_fermi_levels": "below 1.62 eV", "formation_energy_in_r2scan_ev": 8.14, "bonds_of_the_added_Na": "O at 2.04, O at 2.12, O at 2.13, O at 2.29, O at 2.38, O at 2.69 Å", "new_bonds_between_anions": ["O51–O106 at 1.45 Å"], "other_minima": [{"uncorrected_energy_over_this_in_hse06_ev": 0.06, "unpaired_electrons": 0}, {"uncorrected_energy_over_this_in_hse06_ev": 0.55, "unpaired_electrons": 2}], "unpaired_electrons_tried_in_either_method": [0, 2], "starts": {"HSE06": 3, "r²SCAN": 26}, "largest_force_ev_per_angstrom": 0.029, "relaxed_positions_of_atoms_that_moved_over_0.15_angstrom": {"Al7": [6.59, 8.2, 0.4], "Al9": [1.21, 6.22, 0.86], "Al10": [4.05, 3.8, 6.15], "Al13": [2.63, 0.28, 10.36], "Al16": [2.31, 0.18, 2.68], "Al17": [2.49, 3.07, 2.3], "Al19": [7.29, 7.94, 8.25], "Al20": [0.5, 5.4, 7.83], "Al22": [1.45, 3.09, 9.62], "Al24": [5.17, 3.43, 0.38], "Al25": [4.29, 6.32, 1.36], "Al26": [4.39, 6.72, 4.75], "Al29": [3.08, 9.5, 5.56], "Al31": [4.54, 8.78, 8.36], "Al37": [0.8, 8.44, 8.82], "Al42": [5.21, 6.24, 7.5], "O45": [2.6, 9.22, 3.78], "O46": [5.67, 7.83, 4.39], "O47": [5.02, 7.78, 0.88], "O49": [2.39, 1.73, 3.5], "O51": [4.68, 4.31, 7.96], "O54": [4.74, 5.5, 5.94], "O55": [3.6, 0.22, 1.45], "O60": [0.88, 0.1, 1.6], "O65": [6.89, 9.88, 1.05], "O69": [6.2, 9.07, 9.16], "O71": [4.25, 7.1, 8.63], "O73": [3.82, 6.5, 3.11], "O74": [10.34, 2.77, 9.59], "O76": [1.81, 2.36, 0.81], "O80": [1.6, 4.2, 8.33], "O81": [2.77, 5.65, 11.25], "O85": [5.72, 8.19, 6.94], "O86": [1.52, 0.35, 5.6], "O87": [7.51, 7.23, 1.84], "O95": [4.29, 3.14, 2.05], "O96": [1.25, 7.05, 7.78], "O105": [3.27, 9.66, 7.38], "O106": [4.34, 3.67, 9.22], "O107": [4.26, 10.3, 9.51], "O108": [1.66, 9.45, 10.03], "Na110": [3.03, 5.55, 9.14]}}, {"charge": "−1", "unpaired_electrons": 1, "carriers": "on or beside the defect", "lowest_of_the_charges_tried_at_fermi_levels": "above 1.62 eV and below 1.91 eV", "formation_energy_in_r2scan_ev": 8.68, "correction_included_in_hse06_ev": 0.27, "bonds_of_the_added_Na": "O at 2.08, O at 2.14, O at 2.18, O at 2.20, O at 2.30, O at 2.73 Å", "atoms_with_most_spin": [{"atom": "O106", "spin": 0.54, "from_the_added_atom_angstrom": 2.2, "bonds": "Al at 1.75, Al at 1.89, Na at 2.18 Å"}, {"atom": "O81", "spin": 0.4, "from_the_added_atom_angstrom": 2.2, "bonds": "Al at 1.75, Al at 1.79, Na at 2.20 Å"}], "other_minima": [{"uncorrected_energy_over_this_in_hse06_ev": 0.66, "unpaired_electrons": 1}], "unpaired_electrons_tried_in_either_method": [1], "starts": {"HSE06": 4, "r²SCAN": 13}, "largest_force_ev_per_angstrom": 0.024, "relaxed_positions_of_atoms_that_moved_over_0.15_angstrom": {"Al13": [2.66, 0.29, 10.36], "Al20": [0.51, 5.41, 7.84], "Al25": [4.32, 6.38, 1.33], "Al29": [3.07, 9.52, 5.55], "Al31": [4.61, 8.74, 8.24], "Al37": [0.85, 8.45, 8.83], "Al42": [5.23, 5.91, 7.42], "O46": [5.66, 7.93, 4.24], "O47": [5.02, 7.82, 0.8], "O51": [4.7, 4.26, 7.73], "O54": [4.85, 5.55, 5.7], "O58": [6.97, 6.16, 7.73], "O59": [4.63, 10.3, 5.22], "O69": [6.22, 9.06, 9.12], "O71": [4.39, 7.03, 8.44], "O72": [3.07, 7.67, 5.57], "O73": [3.8, 6.55, 3.04], "O80": [1.53, 4.18, 8.36], "O81": [2.77, 5.85, 11.09], "O85": [5.82, 8.38, 6.85], "O86": [1.51, 0.35, 5.63], "O96": [1.29, 7.07, 7.79], "O105": [3.28, 9.64, 7.38], "O106": [3.28, 3.83, 10.41], "O107": [4.27, 10.24, 9.52], "O109": [10.65, 9.91, 7.89], "Na110": [3.15, 5.44, 8.96]}}, {"charge": "−2", "unpaired_electrons": 0, "lowest_of_the_charges_tried_at_fermi_levels": "above 1.91 eV", "formation_energy_in_r2scan_ev": 9.89, "correction_included_in_hse06_ev": 0.97, "bonds_of_the_added_Na": "O at 2.11, O at 2.14, O at 2.16, O at 2.24, O at 2.31 Å", "unpaired_electrons_tried_in_either_method": [0], "starts": {"HSE06": 2, "r²SCAN": 9}, "largest_force_ev_per_angstrom": 0.02, "relaxed_positions_of_atoms_that_moved_over_0.15_angstrom": {"Al1": [-0.05, 1.46, 0.84], "Al16": [2.14, 0.18, 2.66], "Al17": [2.54, 2.98, 2.1], "Al29": [3.08, 9.52, 5.52], "Al31": [4.55, 8.72, 8.26], "Al40": [2.0, 2.11, 5.19], "Al42": [5.22, 5.91, 7.41], "O45": [2.59, 9.24, 3.77], "O46": [5.68, 7.89, 4.26], "O47": [5.03, 7.85, 0.83], "O49": [2.32, 1.72, 3.46], "O51": [4.74, 4.25, 7.73], "O54": [4.84, 5.55, 5.69], "O58": [6.97, 6.17, 7.7], "O59": [4.65, 10.28, 5.22], "O60": [0.55, 0.0, 1.87], "O69": [6.17, 9.08, 9.13], "O71": [4.36, 7.01, 8.43], "O72": [3.06, 7.66, 5.54], "O76": [1.67, 1.88, 0.85], "O80": [1.63, 4.24, 8.44], "O81": [2.71, 6.16, 10.97], "O84": [1.59, 7.84, 1.79], "O85": [5.8, 8.38, 6.87], "O86": [1.52, 0.36, 5.58], "O93": [9.16, 0.87, 0.01], "O105": [3.25, 9.62, 7.35], "O106": [3.13, 3.59, 10.79], "O107": [4.19, 10.27, 9.52]}}]}